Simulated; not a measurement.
{"formula": "La2O3", "space_group": "P-3m1", "property": "relaxed structure and ground state", "method": {"name": "PBE", "program": "dft", "in_general": "The crystal is relaxed with density functional theory in a plane-wave PAW code, using PBE, a GGA functional, with spin. DFT starts from a learned potential's guess (PET-MAD or PET-OMat) where that lies near the starting structure, and from the starting structure too where the guess goes far. A few collinear magnetic orders are tried wherever a moment survives, and the relaxation keeps the starting symmetry unless such an order lowers it. All this is at 0 K, for perfectly ordered crystals, without zero-point energy, spin–orbit coupling, a Hubbard U or long-range dispersion forces."}, "values": {"volume_Å3_per_atom": 16.64, "density_g_per_cm3": 6.5, "formation_energy_eV_per_atom": -3.393, "band_gap_eV": 3.83, "least_direct_gap_eV": 3.96, "magnetic_order": "none"}, "structure": {"cell": {"a": 3.94, "c": 6.189}, "sites": [["La", "2d", "1/3", "2/3", 0.2474], ["O", "1a", 0, 0, 0], ["O", "2d", "1/3", "2/3", 0.6453]], "relaxed_in": "PBE", "starting_structure": "a calculated one from the Materials Project", "before_relaxation": {"space_group": "P-3m1", "cell": {"a": 3.931, "c": 6.112}, "sites": [["La", "2d", "1/3", "2/3", 0.2462], ["O", "1a", 0, 0, 0], ["O", "2d", "1/3", "2/3", 0.6459]]}}, "notes_on_the_results": {"notes": ["Relaxed La₂O₃: space group P-3m1, 5 atoms in the primitive cell, 16.64 Å³ per atom, 6.50 g/cm³", "Neighbours: La has 7 O (3 at 2.37, 1 at 2.46 and 3 at 2.74 Å). O1 has 6 La at 2.74 Å. O2 has 4 La (3 at 2.37 and 1 at 2.46 Å). The shortest La–La distance is 3.81 Å.", "Formation energy: −3.393 eV per atom, from double hcp La (space group P6_3/mmc) and O₂ molecules.", "Magnetism: no moments survive from a start with parallel spins.", "Band gap (PBE): 3.83 eV, indirect, from L to M. The least direct gap is 3.96 eV, at K."]}, "run_times": {"this_calculation": ["PBE single point, 2 runs (5 atoms): 3 s (144 k-points, spin-polarised) and 4 s (450 k-points) on 4 vCPUs (AMD EPYC).", "PBE relaxation (5 atoms, 144 k-points, 5 steps): 4 s on 4 vCPUs (AMD EPYC).", "PBE single point with band energies, 4 runs (5 atoms, 144 k-points): from 4 s (bands at 21 k-points) to 8 s (bands at 101 k-points) on 4 vCPUs, summing to 25 s.", "Together these used 2.4 vCPU-minutes."]}}